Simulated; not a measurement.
{"formula": "CoAuS2", "space_group": "P6_3/mmc", "property": "Seebeck coefficient against doping and temperature", "of": {"carriers": "holes"}, "method": {"name": "Boltzmann equation at a constant relaxation time, on r²SCAN's bands with spin–orbit coupling", "program": "The DFT code and BoltzTraP2 26.3.1", "known_error": "In our tests on 18 doped crystals with gaps under 1 eV in r²SCAN, it missed 76 measured coefficients by 24 μV/K in the median, and nine in ten by under 100. Our checks add no k-points between the lines that a note describes, so a value can occasionally be off by several times what they show, above all where many bands cross near an edge, as in a supercell."}, "notes": ["Each mass is that of one parabolic band with as many holes and the same conductivity or Seebeck coefficient. Those are of the holes alone, and count the undoped crystal's own among them.", "The values without an axis are for grains of all orientations side by side.", "While one sign of carrier conducts, the coefficient depends on how the relaxation time changes with energy, and not on its length. The second set of values has scattering in proportion to the density of states, which in doped crystals missed measurements by more, nearly always falling short, and sometimes had the wrong sign.", "The highest power factor is sought among the dopings of 10¹⁷ to 10²¹ per cm³ that give the coefficient the carriers' own sign, and leave the Fermi level within 0.5 eV of the gap.", "Doping only moves the Fermi level in the static crystal's bands, which is crude at 10²¹ per cm³. Phonon drag and polarons are left out, and whether the crystal can be so doped or so heated isn't calculated.", "The remaining notes are on the crystal's structure and ground state.", "With spin–orbit coupling a gap in r²SCAN is usually too narrow, so it needn't be nearer the real one than the gap without."], "caution": "Some of these results are doubtful; see the notes after them.", "structure": {"cell": {"a": 3.356, "c": 13.816}, "sites": [["Co", "2a", 0, 0, 0], ["Au", "2c", "1/3", "2/3", 0.25], ["S", "4f", "1/3", "2/3", 0.0825]], "relaxed_in": "r²SCAN", "starting_structure": "a calculated one from the Alexandria database"}, "values": {"net_doping_per_cm3": [1e+18, 1e+19, 1e+20, 1e+21], "seebeck_coefficient_microvolt_per_K": {"300 K": [511, 316, 147, 54], "600 K": [-88, 345, 238, 93], "900 K": [-164, -73, 246, 130]}, "seebeck_coefficient_with_scattering_by_density_of_states_microvolt_per_K": {"300 K": [443, 250, 90, 22], "600 K": [null, 317, 166, 41], "900 K": [16, 83, 197, 64]}, "seebeck_coefficient_by_axis_microvolt_per_K": {"a": {"300 K": [500, 306, 142, 63], "600 K": [-230, 304, 247, 115], "900 K": [-237, -156, 246, 160]}, "c": {"300 K": [516, 322, null, null], "600 K": [14, 364, 233, null], "900 K": [-106, -13, 246, null]}}, "conductivity_over_relaxation_time_1e18_per_ohm_m_s": {"300 K": [0.029, 0.29, 2.7, null], "600 K": [0.14, 0.28, 2.5, null], "900 K": [1.2, 1.1, 2.4, 20]}, "conductivity_over_relaxation_time_by_axis_1e18_per_ohm_m_s": {"a": {"300 K": [0.014, 0.14, 1.2, 11], "600 K": [0.089, 0.14, 1.1, 11], "900 K": [0.77, 0.71, 1.3, 11]}, "c": {"300 K": [0.059, 0.59, null, null], "600 K": [0.25, 0.57, 5.1, null], "900 K": [2.0, 2.0, 4.8, null]}}, "undoped_seebeck_coefficient_microvolt_per_K": {"300 K": -285, "600 K": -206, "900 K": -173}, "undoped_seebeck_coefficient_with_scattering_by_density_of_states_microvolt_per_K": {"300 K": 130, "600 K": null, "900 K": 8}, "undoped_seebeck_coefficient_by_axis_microvolt_per_K": {"a": {"300 K": -490, "600 K": -329, "900 K": -245}, "c": {"300 K": null, "600 K": -108, "900 K": -116}}, "undoped_conductivity_over_relaxation_time_1e18_per_ohm_m_s": {"300 K": 0.00065, "600 K": 0.15, "900 K": 1.2}, "undoped_conductivity_over_relaxation_time_by_axis_1e18_per_ohm_m_s": {"a": {"300 K": 0.00044, "600 K": 0.098, "900 K": 0.78}, "c": {"300 K": 0.0011, "600 K": 0.25, "900 K": 2.0}}, "undoped_carriers_of_each_sign_per_cm3": {"300 K": 8400000000000000.0, "600 K": 2.1e+18, "900 K": 1.8e+19}, "fermi_level_below_the_valence_band_top_eV": {"300 K": [-0.09, -0.02, 0.06, 0.24], "600 K": [-0.19, -0.11, 0.01, 0.22], "900 K": [-0.19, -0.17, -0.05, 0.2]}, "conductivity_mass_in_electron_masses": {"300 K": [0.97, 0.98, 1.1, null], "600 K": [1.1, 1.1, 1.1, null], "900 K": [1.2, 1.2, 1.3, 1.4]}, "seebeck_mass_in_electron_masses": {"300 K": [1.1, 1.2, 1.3, 1.8], "600 K": [1.4, 1.4, 1.4, 1.7], "900 K": [1.5, 1.5, 1.5, 1.7]}, "highest_power_factor_over_relaxation_time_1e10_W_per_m_K2_s": {"300 K": null, "600 K": null, "900 K": 33}, "doping_at_that_power_factor_per_cm3": {"300 K": null, "600 K": null, "900 K": 8e+20}, "seebeck_coefficient_at_that_power_factor_microvolt_per_K": {"300 K": null, "600 K": null, "900 K": 142}, "with_a_coefficient_of_at_least_100_microvolt_per_K": {"highest_power_factor_over_relaxation_time_1e10_W_per_m_K2_s": {"300 K": null}, "doping_at_that_power_factor_per_cm3": {"300 K": null}, "seebeck_coefficient_at_that_power_factor_microvolt_per_K": {"300 K": null}}, "gap_of_these_bands_eV": 0.45}, "ground_state": {"method": "r²SCAN", "program": "dft", "energy_above_hull_meV_per_atom": 0, "magnetic_order": "none"}, "notes_on_the_results": {"notes": ["The undoped crystal's own electrons and holes change the coefficient by 10 μV/K or more up to 10¹⁹ per cm³ at 600 K and up to 10²⁰ at 900 K, and the second set's often at heavier doping and lower temperature too. Those values, of which some even have their sign reversed, hang on the gap, and on giving electrons and holes the same relaxation time. r²SCAN usually makes a gap too narrow. HSE06 gives these bands a gap of 1.17 eV.", "The bands have a gap of 0.45 eV, against a gap of 0.55 eV without spin–orbit coupling.", "The sums count the calculated bands' states within 1.2 eV of the band edges, with BoltzTraP2's limit on the Fermi function's argument (fd._FD_XMAX) set to 60. For the second set, our script finds the mean squared velocity at each energy in bins of 0.005 meV, on up to eight randomly shifted k-meshes.", "BoltzTraP2 interpolated the bands from 378 k-points that symmetry leaves distinct, and misses further points near the edges by about 1 meV. The crystal's lattice planes lie up to 13.8 Å apart, so each k-point near a band edge was put on a line of 12 across the zone, at right angles to those planes. As a check, the sums were repeated with lines of half as many, and with a Fourier series that is smoother from one line to the next, each time with other random shifts. That changes the given tables of Seebeck coefficients and conductivities by 5% or less, with a coefficient's size taken as at least 86 μV/K and at most 500. Any that it changes by over 5%, or doesn't give, is null, as is an axis's coefficient wherever its conductivity is. So is any mass or power factor that rests on one, or itself changes by over 10%, or whose best doping isn't settled.", "The undoped values hang on the gap, and the coefficient above all on the assumption that electrons and holes have the same relaxation time. At 300 and 900 K the two sets disagree even in its sign, so the bands alone don't settle it. At 300 K they hold only for a perfect crystal, since a real one's defects can outnumber so few carriers.", "The remaining notes are on the crystal's structure and ground state.", "At its size, the gap in r²SCAN is typically 20 to 40% too narrow, by our tests, and can be under half the real one."]}, "run_times": {"this_property": ["r²SCAN+SOC single point with band energies, 3 runs (8 atoms, 243 k-points): from 6 s (bands at 50 k-points) to 18 s (bands at 32 k-points) on 16 vCPUs, summing to 32 s.", "r²SCAN+SOC single point with band energies (8 atoms, 243 k-points, bands at 230 k-points): 76 s on 4 vCPUs (Intel Xeon).", "BoltzTraP2, band interpolation and Boltzmann transport, 3 runs (8 atoms, 9 bands): from 16 s (378 irreducible k-points) to 20 s (258 irreducible k-points) on 4 vCPUs (AMD EPYC), summing to 54 s.", "Together these used 17 vCPU-minutes."]}}